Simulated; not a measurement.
{"formula": "BOS", "space_group": "P1", "property": "band gap under pressure", "method": {"name": "r²SCAN+rVV10, from cells of slightly less and more volume with the shape and atoms relaxed, at 0 K", "program": "dft", "known_error": "In our tests of r²SCAN on nine mostly stiff crystals without moments, the gap's dE/d ln V was on average 1.0 eV from the measured one and its dE/dP 7 meV per GPa, though a soft crystal's error per GPa can be many times that."}, "notes": ["Its molecules, chains or layers are only weakly bound to one another, so the modulus, and any slope per GPa, is rough.", "The remaining notes are on the crystal's structure and ground state.", "The gap in r²SCAN+rVV10 is typically 20 to 30% too narrow, by our tests."], "caution": "Some of these results are doubtful; see the notes after them.", "structure": {"cell": {"a": 4.812, "b": 4.706, "c": 5.121, "alpha": 68.97, "beta": 62.82, "gamma": 60.17}, "sites": [["B", "1a", 0, 0, 0], ["B", "1a", 0.4786, 0.0149, 0.0119], ["O", "1a", 0.2384, 0.8828, 0.1325], ["O", "1a", 0.7378, 0.8992, 0.1175], ["S", "1a", 0.0418, 0.3158, 0.6628], ["S", "1a", 0.4351, 0.3567, 0.6954]], "relaxed_in": "r²SCAN+rVV10", "starting_structure": "a calculated one from the Alexandria database"}, "values": {"gap_slope_with_pressure_meV_per_GPa": -329, "gap_slope_with_log_volume_eV": 5.02, "least_direct_gap_slope_with_log_volume_eV": -0.37, "hydrostatic_bulk_modulus_GPa": 15.3}, "ground_state": {"method": "r²SCAN+rVV10", "program": "dft", "energy_above_hull_meV_per_atom": 86, "band_gap_eV": 1.37, "magnetic_order": "none"}, "notes_on_the_results": {"notes": ["With 2% less and more volume (steps of 0.02 in ln V), and the shape and atoms relaxed, the pressure changes by +0.33 and −0.28 GPa, which is a bulk modulus of 15.3 GPa. Each 1% of volume changes a by −0.01%, b by 0.71% and c by −0.01%, and the angles too.", "The r²SCAN+rVV10 gap changes by −105 meV when squeezed and by +96 meV when stretched, so dE/d ln V is 5.02 eV and dE/dP is −328.9 meV per GPa.", "The least direct gap changes by +8 meV when squeezed and by −7 meV when stretched, so its dE/d ln V is −0.37 eV and its dE/dP is 24.1 meV per GPa.", "A slope of under 1 eV in the volume is within the method's error, so even its sign is unsure."]}, "run_times": {"this_property": ["r²SCAN+rVV10 relaxation in a fixed cell, 11 runs (6 atoms, 448 k-points): from 9 s (1 step) to 18 s (6 steps) on 16 vCPUs (AMD EPYC), summing to 2.5 min.", "r²SCAN+rVV10 single point with band energies, 3 runs (6 atoms, 100 k-points): from 12 s to 17 s (both of those: bands at 156 k-points) on 4 vCPUs (AMD EPYC), summing to 46 s.", "Together these used 44 vCPU-minutes."]}}